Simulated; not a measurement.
{"formula": "AlF3", "space_group": "Cmmm", "property": "elastic stiffness", "method": {"name": "r²SCAN, from the stresses under strains of about 1% with the atoms relaxed, at 0 K", "program": "dft", "known_error": "In our tests of r²SCAN on semiconductors and insulators without moments, the bulk modulus was typically 6% from the measured one (167 crystals), and the shear modulus 4%, mostly too high (57)."}, "notes": ["The constants are the independent ones, in Voigt's notation, with x along a and y in the plane of a and b.", "The first three moduli are a polycrystal's, as Hill's means of Reuss's and Voigt's bounds, and they give the sound speeds and the Debye temperature. The hydrostatic bulk modulus is a single crystal's, in the limit of zero pressure. The minimum conductivity is Cahill's estimate of what vibrations alone would carry in the same solid fully disordered, at high temperature, and isn't the crystal's.", "An elastically stable crystal can still have unstable vibrations.", "The remaining notes are on the crystal's structure and ground state.", "The gap of a halide in r²SCAN is typically 25 to 35% too narrow, by our tests."], "caution": "Some of these results are doubtful; see the notes after them.", "structure": {"cell": {"a": 5.273, "b": 10.473, "c": 3.597}, "sites": [["Al", "4i", 0, 0.1346, 0], ["F", "4e", 0.25, 0.25, 0], ["F", "4g", 0.2197, 0, 0], ["F", "4j", 0, 0.1383, 0.5]], "relaxed_in": "r²SCAN", "starting_structure": "a calculated one from the Materials Project"}, "values": {"bulk_modulus_GPa": 89.2, "shear_modulus_GPa": 49.1, "young_modulus_GPa": 125, "poisson_ratio": 0.27, "elastically_stable": true, "elastic_constants_GPa": {"C11": 94.4, "C12": 79.3, "C13": 20.7, "C22": 230, "C23": 35.0, "C33": 304, "C44": 55.0, "C55": 29.9, "C66": 35.0}, "density_g_per_cm3": 2.81, "hydrostatic_bulk_modulus_GPa": 78.7, "bulk_modulus_bounds_GPa": [78.7, 99.8], "shear_modulus_bounds_GPa": [41.4, 56.9], "universal_anisotropy_index": 2.1, "bulk_over_shear_modulus": 1.82, "young_moduli_along_x_y_z_GPa": [66.8, 162, 297], "linear_compressibilities_along_x_y_z_per_TPa": [9.44, 0.7, 2.57], "longitudinal_sound_speed_km_per_s": 7.42, "transverse_sound_speed_km_per_s": 4.18, "mean_sound_speed_km_per_s": 4.65, "debye_temperature_K": 598, "minimum_lattice_thermal_conductivity_W_per_m_K": 1.6}, "measured": ["Measured on AlF3 (R-3c): bulk modulus 53.06 GPa (powder, 295 K, diamond-anvil X-ray diffraction).", "Measured on AlF3 (trigonal, R-3c): density 3.1 g/cm³.", "Measured on AlF3 (R-3c): density 3.07 g/cm³ (288 to 298 K).", "Measured on AlF3 (R-3c): density 3.197 g/cm³ (293 K)."], "ground_state": {"method": "r²SCAN", "program": "dft", "energy_above_hull_meV_per_atom": 50, "magnetic_order": "none"}, "notes_on_the_results": {"notes": ["The crystal is so anisotropic that its polycrystal's shear modulus, and what follows from that, is only a rough guide.", "The remaining notes are on the crystal's structure and ground state.", "The crystal's relaxation began in space group P-1 with 8 atoms in the primitive cell, and ended within 0.03 Å of the higher symmetry of space group Cmmm.", "The crystal lies 50 meV per atom above another structure of this formula, a measured one (COD 1000467) in space group R-3c."]}, "run_times": {"this_property": ["r²SCAN relaxation in a fixed cell for the elastic constants, 5 runs (8 atoms, 180 k-points): from 12 s (1 step) to 20 s (5 steps) on 4 vCPUs (AMD EPYC), summing to 87 s.", "r²SCAN relaxation in a fixed cell for the elastic constants, 4 runs (8 atoms, 180 k-points): from 7 s (3 steps) to 11 s (5 steps) on 16 vCPUs (AMD EPYC), summing to 34 s.", "Together these used 15 vCPU-minutes."]}}